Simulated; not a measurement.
{"formula": "TiCoBi", "space_group": "F-43m", "property": "infrared spectrum", "method": {"name": "r²SCAN, from the harmonic vibrations at Γ and the Born charges", "program": "dft", "known_error": "In our tests of r²SCAN on 200 measured infrared and Raman lines of 41 crystals, half of the frequencies were within 1.6% and nine in ten within 7%, soft ones worst, but no intensity was compared with a measurement."}, "notes": ["By symmetry, the optical modes are 2T2, seen in both Raman and infrared spectra.", "The lines are at their harmonic, transverse frequencies. Stability away from Γ wasn't calculated. Intensities are areas, averaged over directions and for a mole of the formula as it's written. A relative one has the largest as 100. Only the main shares of the kinetic energy are given.", "The values leave out spin–orbit coupling.", "The remaining notes are on the crystal's structure and ground state.", "r²SCAN puts the magnetic metals Cr, Fe and Co too low in energy beside many of their compounds, so one that has been made can seem unstable, most of all where that element is among its competing phases."], "caution": "The crystal's structure or ground state is in some doubt; see the notes after the results.", "structure": {"cell": {"a": 5.987}, "sites": [["Ti", "4a", 0, 0, 0], ["Co", "4c", 0.25, 0.25, 0.25], ["Bi", "4b", 0.5, 0.5, 0.5]], "relaxed_in": "r²SCAN", "starting_structure": "a calculated one, made by putting other elements into a structure from the Materials Project or the Crystallography Open Database and relaxing it with the learned potential PET-OMat"}, "values": {"infrared_active_lines": 2, "strongest_line_cm-1": 239, "its_intensity_km_per_mol": 2067, "total_intensity_km_per_mol": 2101, "highest_polar_longitudinal_frequency_cm-1": 299, "lines": [{"frequency_cm-1": 205, "symmetry": "T2", "relative_intensity": 2, "raman_active": true, "kinetic_energy": "Ti 46%, Bi 33%, Co 22%"}, {"frequency_cm-1": 239, "symmetry": "T2", "relative_intensity": 100, "raman_active": true, "kinetic_energy": "Co 60%, Ti 39%"}]}, "ground_state": {"method": "r²SCAN", "program": "dft", "energy_above_hull_meV_per_atom": 1, "magnetic_order": "none"}, "notes_on_the_results": {"notes": ["The Born charges, as means over directions and each element's atoms, are 3.14 for Ti, −5.37 for Co and 2.23 for Bi. A flat surface's strongest phonon polariton, at which the permittivity is −1, lies at 296 cm⁻¹.", "The remaining notes are on the crystal's structure and ground state.", "Spin–orbit coupling narrows the gap in r²SCAN little, if at all. In our tests on such compounds of Pb, Bi or Po, that gap was typically 20 to 30% narrower than HSE06's, which may itself be too wide."]}, "run_times": {"this_property": ["r²SCAN DFPT Γ-point phonons, permittivity and Born charges with their ground state (3 atoms, 7×7×7 k-mesh, further k-points of its own for the field's response): 29 s on 4 vCPUs (Intel Xeon)."]}}